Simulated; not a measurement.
{"formula": "Cs2CaV2O7", "space_group": "P2_1/c", "property": "effective masses", "method": {"name": "r²SCAN without spin–orbit coupling or phonons, as the bare bands' conductivity masses, averaged over each edge's carriers at 300 K", "program": "The DFT code and BoltzTraP2 26.3.1"}, "notes": ["A carrier's mass is the harmonic mean over directions.", "The distance to the next band is the least at one k-point, among the states within 0.1 eV of the edge.", "A density-of-states mass gives the effective density of states at 300 K, and can lie under the conductivity mass where a band isn't parabolic.", "Values are capped at 50 mₑ. A heavier mass is only rough, and the interpolation's noise can make it far too light.", "The remaining notes are on the crystal's structure and ground state.", "In a chromate or an alkali metal's vanadate, the gap in r²SCAN can be too wide, as four were by 15 to 23% in our tests."], "caution": "Some of these results are doubtful; see the notes after them.", "structure": {"cell": {"a": 10.603, "b": 6.117, "c": 15.346, "beta": 117.21}, "sites": [["Cs", "4e", 0.0079, 0.2288, 0.1428], ["Cs", "4e", 0.4653, 0.2273, 0.3266], ["Ca", "4e", 0.2651, 0.2428, 0.5165], ["V", "4e", 0.1648, 0.7374, 0.1339], ["V", "4e", 0.3303, 0.7311, 0.3788], ["O", "4e", 0.0129, 0.2151, 0.431], ["O", "4e", 0.1984, 0.6928, 0.7569], ["O", "4e", 0.2269, 0.5541, 0.5928], ["O", "4e", 0.2457, 0.0002, 0.6331], ["O", "4e", 0.2846, 0.0166, 0.9042], ["O", "4e", 0.3201, 0.5735, 0.9521], ["O", "4e", 0.4906, 0.7222, 0.3807]], "relaxed_in": "r²SCAN", "starting_structure": "a calculated one from the Materials Project"}, "values": {"electron_mass_mₑ": 19, "electron_masses_by_direction_mₑ": {"at 2° from a": 13, "along b": 18, "at 2° from the normal to the ab plane": 40}, "electron_density_of_states_mass_mₑ": 13, "effective_density_of_conduction_states_at_300_K_per_cm3": 1.2e+21, "conduction_bottom_at": "Γ", "distance_to_the_next_conduction_band_eV": 0.0, "hole_mass_mₑ": 7.9, "hole_masses_by_direction_mₑ": {"along b": 5.3, "along a": 5.7, "normal to the ab plane": "over 50"}, "hole_density_of_states_mass_mₑ": 6.3, "effective_density_of_valence_states_at_300_K_per_cm3": 4e+20, "valence_top_at": "Γ", "distance_to_the_next_valence_band_eV": 0.0}, "ground_state": {"method": "r²SCAN", "program": "dft", "energy_above_hull_meV_per_atom": 0, "magnetic_order": "none"}, "notes_on_the_results": {"notes": ["Holes, whose edge lies at Γ: 5.27 mₑ along b, 5.72 along a and 69 normal to the ab plane, with a harmonic mean of 7.91. Their density-of-states mass, with all bands and valleys, is 6.32 mₑ. At the edge's own wavevector, the next band lies 0.03 eV lower. Among the states within 0.1 eV of the edge, that vertical distance falls to zero."], "on_the_method": {"known_error": "We have no test on bands as narrow as its electrons' and holes', whose masses depend strongly on the functional, and whose real carriers often hop as small polarons."}}, "run_times": {"this_property": ["r²SCAN single point with band energies, 5 runs (48 atoms, 12 k-points): from 15 s (bands at 21 k-points) to 2.4 min (bands at 320 k-points) on 16 vCPUs (AMD EPYC), summing to 6.5 min.", "BoltzTraP2, band interpolation and Boltzmann transport (48 atoms, 28 bands, 128 irreducible k-points): 4 s on 4 vCPUs (Intel Xeon).", "Together these used 1.7 vCPU-hours."]}}